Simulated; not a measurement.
{"property": "binding energies and charge levels of a defect pair", "host": "silicon", "formula": "Si", "space_group": "Fd-3m", "defect": "N on a site of Si next to an interstitial F", "symbol": "N_Si–F_i", "method": "The defects' values and the gaps are calculated by DFT, and not measured. The main ones are the hybrid HSE06's, with r²SCAN's beside them where those were obtained. The program is the DFT code, a plane-wave PAW code, at 420 eV, with one mean-value k-point in each supercell. In every functional the cell is held at r²SCAN's lattice, and the host's sites and the distances between them are r²SCAN's. At each charge r²SCAN relaxed many starts in the small cell (sites, bonds made or broken, spins and random moves), and the best of those in the main cell. HSE06 then relaxed the best few at the charges that might be stable, with further starts where a carrier might settle on one atom. In the main cell the lowest states' energies add r²SCAN's change from that k-point to a 2×2×2 mesh. Charged cells have Kumagai and Oba's correction (Phys. Rev. B 89, 195205), by our own code, with the static permittivity. Band edges are the perfect crystal's in the same functional, a hybrid's from a coarse mesh plus r²SCAN's change to a fine one, and they aren't shifted to the measured gap. As a check of the size, r²SCAN's lowest structures were relaxed again in the large cell. There is no spin–orbit coupling, dispersion term or vibrational energy. Each run's spin is collinear and fixed. Open shells with no net spin were tried only on dangling bonds in a covalent crystal, or where some moments had turned over by themselves. Holes on separate anions were mostly tried only with parallel spins, so their net spin is undecided.", "known_error": "Against 60 measured levels of pairs, most of them in Si and none a deep one in an oxide, this method's HSE06 missed by 0.09 eV on average and by at most 0.42, so close levels or spins may be in the wrong order, and 14 of the 60 came out metastable or at or beyond a band's edge. Against 18 measured binding energies HSE06 missed by 0.21 eV on average and by at most 0.74, nearly always binding too strongly. Other functionals' values weren't checked against measurements. Levels in wide-gap oxides and nitrides are probably less sure, since they move with the share of exact exchange. The large cell moved about 95% of r²SCAN's levels and bindings by 0.09 eV or less, though it tends to move a layered host's further. Searching 61 defects again, with three times the random moves, found a lower state in HSE06 for 5 of them, by 0.2 to 0.5 eV, and at 7 of 183 stable charges.", "definitions": "The two parts are nearest neighbours of their kinds of site, and an interstitial lies beside its partner or on an atom beside it. A binding energy is the separate parts' energy less the pair's, so it's positive where they attract. At a fixed charge the parts share it in the cheapest way that their counted states allow, which may leave a hole (h⁺) or an electron (e⁻) to the crystal. At a given Fermi level each has its own stable charge, and electrons come and go at that level. A neutral defect is the lowest of its neutral state and its charged ones with their carriers given to the crystal, at the band's edge or self-trapped. Each charge has the lowest sites, shape and spin that were found for it, so a level may join states on unlike sites. Levels are thermodynamic. Stable charges, structures and unlabelled values are HSE06's. A level at or just beyond an edge is of a localised state, and may lie inside the real gap, above all where HSE06's is too narrow. Another functional's values are for the same charges, from its own valence band, and may lie outside its own gap. They're left out where no such state was obtained in it, or its lowest isn't counted. A state isn't counted if a carrier has over 30% of its weight spread on the far half of the atoms, so shallow, hydrogen-like levels are missing, and such a donor or acceptor shows as charged across the gap. Nor is one in which the host breaks down at an extreme charge, by joining its anions with more holes than the parts bring or by further atoms leaving their sites, though most that have a milder charge's shape do count, as do most pairs with v_O at +2. Such states weren't searched in full. A state's energy is its cell's less the perfect cell's, with its electrons exchanged at the valence band's top and no reservoir for its atoms. Its nearest atoms are in Å from its middle. An atom's moment is the spin in its share of the cell, which can be a neighbour's dangling bond's. A small v is a vacancy.", "notes_with_values_in_HSE06_unless_they_name_another_method": [], "band_gap_eV": {"HSE06": 1.14, "r2SCAN": 0.77}, "binding_energies": {"at_fixed_charge": [{"reaction": "N_Si(-1) + F_i(+1) → N_Si–F_i(0)", "binding_eV": {"HSE06": 2.22, "r2SCAN": 2.19, "r2SCAN_in_the_large_cell": 2.17}}], "by_fermi_level_in_HSE06": [{"fermi_level": "the valence band's top", "reaction": "N_Si(+1) + F_i(+1) + 2 e⁻ → N_Si–F_i(0)", "binding_eV": {"HSE06": 0.83}}, {"fermi_level": "mid-gap", "reaction": "N_Si(0) + F_i(+1) + e⁻ → N_Si–F_i(0)", "binding_eV": {"HSE06": 1.87}}, {"fermi_level": "the conduction band's bottom", "reaction": "N_Si(-1) + F_i(-1) → N_Si–F_i(0) + 2 e⁻", "binding_eV": {"HSE06": 1.55}}], "between_neutral_defects_in_HSE06": {"binding_eV": {"HSE06": 2.44}, "with_their_carriers_in_the_crystal": ["F_i(+1)"]}}, "stable_charges_in_HSE06": [0], "charge_transition_levels": [], "parts_alone": {"N_Si": {"stable_charges_in_HSE06": [1, 0, -1], "charge_transition_levels": [{"transition": "(+1/0)", "above_valence_band_eV": {"HSE06": 0.47, "r2SCAN": 0.17, "r2SCAN_in_the_large_cell": 0.17}, "below_conduction_band_in_HSE06_eV": 0.68}, {"transition": "(0/-1)", "above_valence_band_eV": {"HSE06": 0.93, "r2SCAN": 0.68, "r2SCAN_in_the_large_cell": 0.67}, "below_conduction_band_in_HSE06_eV": 0.22}]}, "F_i": {"stable_charges_in_HSE06": [1, -1], "charge_transition_levels": [{"transition": "(+1/-1)", "above_valence_band_eV": {"HSE06": 0.8, "r2SCAN": 0.55, "r2SCAN_in_the_large_cell": 0.56}, "below_conduction_band_in_HSE06_eV": 0.34}]}}, "states": [{"method": "HSE06, with r²SCAN's change to the finer mesh in its energy", "charge": 2, "stable_for_fermi_levels_eV": null, "net_spin_μB": 0, "structure": "One N lies 0.57 Å from a 4-fold site of Si, with 3 Si at 1.78 to 1.88 Å. One F lies between the sites, with 2 Si at 1.73 to 1.84 Å. Those two atoms are 2.64 Å apart. Of the host's other atoms, these have drawn apart: Si–Si from 2.36 to 3.46 Å.", "energy_eV": {"HSE06": -554.055}, "of_which_Kumagai_Oba_correction_eV": 0.377}, {"method": "HSE06, with r²SCAN's change to the finer mesh in its energy", "charge": 1, "stable_for_fermi_levels_eV": null, "net_spin_μB": 1, "structure": "One N lies 0.68 Å from a 4-fold site of Si, with 3 Si at 1.76 to 1.87 Å. One F lies between the sites, with 2 Si at 1.72 to 1.84 Å. Those two atoms are 2.65 Å apart. Of the host's other atoms, these have drawn apart: Si–Si from 2.36 to 3.46 Å. Its largest moments, in μB, are 0.57 on Si.", "energy_eV": {"HSE06": -554.091}, "of_which_Kumagai_Oba_correction_eV": 0.096}, {"method": "HSE06, with r²SCAN's change to the finer mesh in its energy", "charge": 0, "stable_for_fermi_levels_eV": [0.0, 1.14], "net_spin_μB": 0, "structure": "One N lies between the sites, with 3 Si at 1.82 to 1.83 Å and 1 F at 2.34 Å. One F lies between the sites, with 1 Si at 1.61 Å. A 4-fold site of Si is empty, 1.00 Å from the N and 1.36 Å from the F. Those two atoms are 2.34 Å apart.", "energy_eV": {"HSE06": -554.661}, "of_which_Kumagai_Oba_correction_eV": 0, "nearest_atoms": ["N -0.59 0.56 0.76", "F 0.61 -0.56 -0.91", "Si 1.62 -1.63 -1.57", "Si -1.31 -0.95 1.46", "Si 0.93 1.28 1.46", "Si -1.30 1.27 -0.77", "Si 2.87 -0.06 -2.73", "Si 0.04 -2.88 -2.72", "Si -2.80 0.06 2.94", "Si -0.08 2.78 2.94", "Si -2.79 2.77 0.23", "Si 2.77 -2.79 0.11"], "next_state_found": {"method": "HSE06, with r²SCAN's change to the finer mesh in its energy", "higher_by_eV": {"HSE06": 0.22}, "net_spin_μB": 0, "structure": "One Si lies between the sites, with 1 N at 1.80 Å, 5 Si at 2.42 to 3.08 Å and 1 F at 2.47 Å. One N lies 0.66 Å from a 4-fold site of Si, with 3 Si at 1.80 to 1.81 Å. One F lies between the sites, with 1 Si at 1.63 Å. A 4-fold site of Si is empty, 1.38 Å from the Si, 2.42 Å from the N and 1.15 Å from the F."}}], "search": {"charges_tried": [-2, -1, 0, 1, 2, 3, 4], "r2SCAN_relaxations_in_the_small_cell": 485, "r2SCAN_relaxations_in_the_main_cell": 39, "HSE06_relaxations": 13}, "host_crystal": {"lattice": "relaxed in r²SCAN", "primitive_cell_Å": ["0.0000 2.7221 -2.7221", "-2.7221 -2.7221 0.0000", "0.0000 2.7221 2.7221"], "atoms_Å": ["Si -2.0415 0.6805 -2.0416", "Si -0.6805 2.0416 2.0416"], "static_permittivity_in_r2SCAN_xx_yy_zz": [11.7, 11.7, 11.7], "supercells": {"small": {"atoms": 64, "nearest_image_Å": 10.9}, "main": {"atoms": 216, "nearest_image_Å": 16.3, "matrix": [[-3, -6, -3], [-3, 0, 3], [-3, 0, -3]], "k_point": [0.23, -0.23, -0.25]}, "large": {"atoms": 512, "nearest_image_Å": 21.8}}}, "run_times": ["search of many r²SCAN relaxations, four at a time, in the small cell, 11 runs (64 to 65 atoms): 618 to 1,339 s each on 16 vCPUs (AMD EPYC).", "r²SCAN relaxation, in the main cell, 40 runs: 70 to 601 s each on 8 vCPUs (AMD EPYC).", "HSE06 band edges, in the primitive cell (2 atoms): 7 s on 32 vCPUs (AMD EPYC).", "r²SCAN band edges, in the primitive cell, 2 runs (2 atoms): 6 to 14 s each on 32 vCPUs (AMD EPYC).", "HSE06 relaxation, in the main cell, 14 runs: 7 to 21 s each on one H100.", "r²SCAN single point, in the main cell on 2×2×2 k-points, 18 runs: 87 to 353 s each on 16 vCPUs (AMD EPYC, Intel Xeon).", "r²SCAN single point, in the main cell, 6 runs: 54 to 142 s each on 8 vCPUs (AMD EPYC).", "r²SCAN relaxation, in the large cell: 113 s on 32 vCPUs (AMD EPYC).", "r²SCAN relaxation, in the large cell, 2 runs: 11 to 20 s each on one H100."]}